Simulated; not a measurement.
{"formula": "Ti2Se3", "space_group": "P-31c", "property": "magnetic ground state among collinear orders", "method": {"name": "r²SCAN", "program": "dft", "known_error": "On metals with no moment on V to Ni or in an f shell in our tests, it told rightly whether a magnet has a net moment or is an antiferromagnet in 4 of 7, gave moments to 7 of 18 that have no magnetic order, and made weak magnets' moments several times too large. Its competing phases and elements may have used any of our builds. Put on one zero, their energies agreed within 0.13 meV per atom in nine of ten, but about one magnetic run in fifty ended in another state."}, "notes": ["The moments are spins alone, and a site's is that within a sphere whose radius is about 0.4 of its atom's shortest bond.", "A label such as Ti1 counts that element's sites, in the structure's order.", "Without a U, r²SCAN can turn an insulating sulfide or selenide with moments into a metal, as r²SCAN did GaV₄S₈ in our tests, though most such metals had no gap in HSE06 either.", "r²SCAN can give a metal moments that are too large, or that the real one lacks, and can choose the wrong order."], "caution": "Some of these results are doubtful; see the notes after them.", "values": {"magnetic_order": "antiferromagnetic", "kind_of_order_is_decided_in_this_method": true, "net_moment_μB_per_formula_unit": 0.0, "site_moments_μB": {"Ti1": [0.67, -0.67], "Ti2": [0.16, -0.16], "Ti3": [0.33, -0.33]}, "list_of_orders": [{"order": "spins opposed in none of the Ti1–Ti1 pairs at 5.98 Å and 2/3 at 6.28 Å (0.6 μB on only 1/3 of the Ti)", "energy_meV_per_magnetic_atom": -1.4}, {"order": "parallel spins (0.2 to 0.6 μB on Ti)", "energy_meV_per_magnetic_atom": 0}, {"order": "spins opposed in half of the Ti1–Ti1 pairs at 5.98 Å and 2/3 at 6.28 Å (0.6 μB on only 1/3 of the Ti)", "energy_meV_per_magnetic_atom": 10.5}]}, "structure": {"cell": {"a": 6.291, "c": 11.982}, "sites": [["Ti", "2b", 0, 0, 0], ["Ti", "2c", "1/3", "2/3", 0.25], ["Ti", "4f", "1/3", "2/3", 0.0052], ["Se", "12i", 0.004, 0.334, 0.6272]], "relaxed_in": "r²SCAN", "starting_structure": "a calculated one from the Materials Project"}, "ground_state": {"method": "r²SCAN", "program": "dft", "energy_above_hull_meV_per_atom": 2}, "notes_on_the_results": {"notes": ["By their coarse meshes of k-points, the list's energies can be several meV off.", "Spins are parallel out to 5.99 Å, and opposed in 2/3 of the Ti1–Ti1 pairs at 6.29 Å and in 2/3 at 8.69 Å. That leaves out the Ti atoms with smaller moments. The spins form alternating (100) layers, 5.4 Å apart.", "This is the lowest state found from nine collinear starts. The list's distances and energies, per magnetic atom, are from rougher runs with fewer k-points, on the structure relaxed from parallel spins. The order that ends lowest has 1/3 of Ti1–Ti3 at 3.63 Å, none of Ti3–Ti3 at 5.85 Å, none of Ti1–Ti1 at 5.98 Å and 2/3 at 6.28 Å opposed. With the two compared states relaxed and with the full k-points, this state lies 6.0 meV per magnetic atom below parallel spins. The list leaves out further states, from +17.0 up. The atoms that count as magnetic here are 1/4 of the Ti.", "In its magnetic order, a distortion shifts atoms by up to 0.07 Å, which is averaged out in the structure that is given."]}}